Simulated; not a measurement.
{"formula": "Sb3AsTe3", "space_group": "R-3m", "property": "relaxed structure and formation energy", "method": {"name": "r²SCAN+rVV10", "program": "dft", "known_error": "On layered crystals in our tests, it missed measured formation enthalpies by 0.08 eV per atom and volumes by 1.9% on average. Its competing phases and elements may have used one too. Put on one zero, their energies agreed within 0.13 meV per atom in nine of ten, but about one magnetic run in fifty ended in another state."}, "notes": ["The values with spin–orbit coupling rest on a further run, with no atom moved. All the others leave it out.", "The hull is built from a list of measured and predicted phases of these elements, in the same method. Most of those were relaxed by a learned potential and then loosely by DFT, which in a few left the potential's cell as it was.", "A label such as Sb1 counts that element's sites, in the structure's order.", "The formation energy is relative to rhombohedral Sb, grey As and trigonal Te.", "Our list of phases has no other structure of this formula, so none was compared."], "caution": "Some of these results are doubtful; see the notes after them.", "structure": {"cell": {"a": 4.214, "c": 83.481}, "sites": [["Sb", "6c", 0, 0, 0.0281], ["Sb", "6c", 0, 0, 0.2536], ["Sb", "6c", 0, 0, 0.4612], ["As", "6c", 0, 0, 0.3211], ["Te", "6c", 0, 0, 0.1038], ["Te", "6c", 0, 0, 0.1848], ["Te", "6c", 0, 0, 0.3923]], "relaxed_in": "r²SCAN+rVV10", "before_relaxation": {"source": "a calculated one, made by putting other elements into a structure from the Materials Project or the Crystallography Open Database and relaxing it with the learned potential PET-OMat", "space_group": "R-3m", "cell": {"a": 4.283, "c": 84.458}, "sites": [["Sb", "6c", 0, 0, 0.0278], ["Sb", "6c", 0, 0, 0.2532], ["Sb", "6c", 0, 0, 0.4608], ["As", "6c", 0, 0, 0.321], ["Te", "6c", 0, 0, 0.1039], ["Te", "6c", 0, 0, 0.1857], ["Te", "6c", 0, 0, 0.393]]}}, "values": {"formation_energy_eV_per_atom": -0.073, "energy_above_hull_meV_per_atom": 22, "cohesive_energy_eV_per_atom": 2.78, "band_gap_eV": 0.0, "states_at_fermi_level_per_eV_per_atom": 0.04, "unenhanced_sommerfeld_coefficient_mJ_per_K2_per_mol_of_atoms": 0.1, "density_g_per_cm3": 6.39, "volume_Å3_per_atom": 30.56, "magnetic_order": "none", "formation_energy_with_spin_orbit_eV_per_atom": -0.066, "band_gap_with_spin_orbit_eV": 0.0, "states_at_fermi_level_with_spin_orbit_per_eV_per_atom": 0.03, "dimensions_of_bonding": 2, "is_polar": false, "nearest_neighbours_Å": {"Sb–As": 2.77, "Sb–Te": 2.98}, "neighbours": {"Sb1": "3 As at 2.77 Å and 3 Te at 3.54 Å", "Sb2 and Sb3": "6 Te at 2.98 to 3.16 Å [SbTe₆ octahedron, angles 84 to 93°]", "As": "3 Sb at 2.77 Å", "Te1": "6 Sb (3 at 3.15 and 3 at 3.16 Å)", "Te2": "3 Sb at 2.98 Å", "Te3": "6 Sb (3 at 2.99 and 3 at 3.54 Å)"}, "lowest_mixture_of_other_formulas": [{"formula": "Sb2Te3", "space_group": "R-3m", "share_of_atoms": 0.714, "formation_energy_eV_per_atom": -0.128, "structure_is_from": "the Materials Project"}, {"formula": "SbAs", "space_group": "R3m", "share_of_atoms": 0.286, "formation_energy_eV_per_atom": -0.011, "structure_is_from": "the Materials Project"}], "energy_above_that_mixture_meV_per_atom": 22}, "notes_on_the_results": {"notes": ["DFT reaches this structure both by itself and after a learned potential has taken the relaxation's first steps. No distortion of lower symmetry was looked for, except any that an order of spins or orbitals brings, so the crystal may be unstable against one.", "The states at the Fermi level are averaged over about 0.1 eV. Its bands overlap so little that this average may be what gives it most of them, so they and the Sommerfeld coefficient are only rough.", "Through its 3 As and 3 Te, Sb1 shares edges with 9 Sb, and corners with 3 Sb (Sb–Te–Sb 169°). Through its 6 Te, Sb2 shares edges with 12 Sb, and corners with 6 Sb (Sb–Te–Sb 169 to 180°). Through its 6 Te, Sb3 shares edges with 9 Sb, and corners with 3 Sb (Sb–Te–Sb 180°).", "The strongest bonds, judged by their lengths, form layers, and the shortest contact between those is As–As at 3.17 Å.", "No moments survive from a start with parallel spins.", "It has no gap, as the valence and conduction bands overlap, by at least 0.12 eV.", "With spin–orbit coupling it has no gap, as the valence and conduction bands touch. Without it there is none, as they overlap by at least 0.12 eV.", "Its bands, in r²SCAN+rVV10, touch or overlap only slightly, and that functional can close a real gap."]}, "run_times": {"relaxation_and_ground_state": ["The learned potential PET-MAD, first guess at the structure, which DFT may not use (14 atoms): 10 s on 4 vCPUs (Intel Xeon).", "r²SCAN+rVV10 single point, 4 runs (14 atoms): from 9 s (100 k-points, light settings) to 21 s (100 k-points, spin-polarised, light settings) on 4 vCPUs, summing to 65 s.", "r²SCAN+rVV10 relaxation (14 atoms, 100 k-points, 9 steps): 5 s on one H100 GPU.", "r²SCAN+rVV10 relaxation, 2 runs (14 atoms, 49 k-points, 5 steps): 14 to 21 s each on 4 vCPUs.", "r²SCAN+rVV10 relaxation (14 atoms, 289 k-points, 5 steps): 12 s on 16 vCPUs (AMD EPYC).", "r²SCAN+rVV10 single point with band energies, 3 runs (14 atoms, 121 k-points): from 15 s (bands at 15 k-points) to 25 s (bands at 22 k-points) on 4 vCPUs, summing to 65 s.", "r²SCAN+rVV10 single point with band energies (14 atoms, 121 k-points, bands at 180 k-points): 24 s on 16 vCPUs (AMD EPYC).", "r²SCAN+rVV10 single point with density of states (14 atoms, 49 k-points, 392-point k-mesh for the density of states): 49 s on 4 vCPUs (Intel Xeon).", "r²SCAN+rVV10+SOC single point with density of states (14 atoms, 49 k-points, 392-point k-mesh for the density of states): 11 s on one H100 GPU.", "r²SCAN+rVV10+SOC single point with band energies (14 atoms, 49 k-points, bands at 11 k-points): 33 s on 4 vCPUs (Intel Xeon 6975P-C).", "Together these used 27 vCPU-minutes and 16 s of an H100."]}}